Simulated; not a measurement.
{"formula": "RbCrReO6", "space_group": "C2", "property": "magnetic ground state among collinear orders", "method": {"name": "r²SCAN+U (U = 1 eV on Cr)", "program": "dft", "known_error": "On oxides and halides with a U in our tests, it told rightly whether a magnet has a net moment or is an antiferromagnet in 158 of 184, missed measured ordered moments by 0.3 μB on average, and gave an order to 10 of 11 that really have none. Its competing phases and elements may have used any of our builds. Put on one zero, their energies agreed within 0.13 meV per atom in nine of ten, but about one magnetic run in fifty ended in another state."}, "notes": ["The moments are spins alone, and a site's is that within a sphere whose radius is about 0.4 of its atom's shortest bond.", "A label such as O2 counts that element's sites, in the structure's order.", "The values with spin–orbit coupling rest on a further run, with no atom moved and the spins started along c. All the others leave it out.", "In our tests on oxides, the gap in r²SCAN with a U missed measured ones by 0.5 eV on average, and was about as often too wide as too narrow."], "caution": "Some of these results are doubtful; see the notes after them.", "structure": {"cell": {"a": 4.983, "b": 9.115, "c": 6.188, "beta": 92.09}, "sites": [["Rb", "2a", 0, 0, 0], ["Cr", "2b", 0, 0.3481, 0.5], ["Re", "2b", 0, 0.6687, 0.5], ["O", "4c", 0.12, 0.5069, 0.3394], ["O", "4c", 0.2092, 0.7939, 0.3237], ["O", "4c", 0.2165, 0.2111, 0.3167]], "relaxed_in": "r²SCAN+U (U = 1 eV on Cr)", "starting_structure": "a calculated one from the Alexandria database"}, "values": {"magnetic_order": "ferromagnetic", "kind_of_order_is_decided_in_this_method": false, "net_moment_μB_per_formula_unit": 2.0, "magnetisation_T": 0.17, "site_moments_μB": {"Cr": 1.69, "Re": 0.07, "O2": -0.05}, "with_spin_orbit": {"sizes_of_spin_moments_μB": {"Cr": 1.69}, "net_spin_moment_μB_per_formula_unit": 2.0}, "without_it_on_the_same_k_points": {"sizes_of_spin_moments_μB": {"Cr": 1.7}, "net_spin_moment_μB_per_formula_unit": 2.0}, "list_of_orders": [{"order": "parallel spins", "energy_meV_per_magnetic_atom": 0}, {"order": "spins opposed in none of the Cr–Cr pairs at 4.98 Å, none at 5.19 Å and all at 6.19 Å", "energy_meV_per_magnetic_atom": 0.0}, {"order": "spins opposed in none of the Cr–Cr pairs at 4.98 Å, half at 5.19 Å and all at 6.19 Å", "energy_meV_per_magnetic_atom": 1.1}, {"order": "spins opposed in none of the Cr–Cr pairs at 4.98 Å, all at 5.19 Å and none at 6.19 Å", "energy_meV_per_magnetic_atom": 1.6}, {"order": "spins opposed in all of the Cr–Cr pairs at 4.98 Å, half at 5.19 Å and all at 6.19 Å", "energy_meV_per_magnetic_atom": 8.4}]}, "ground_state": {"method": "r²SCAN+U", "program": "dft", "energy_above_hull_meV_per_atom": 180}, "notes_on_the_results": {"notes": ["By their coarse meshes of k-points, the list's energies can be several meV off.", "The magnetic order is undecided, since the lowest states are too close to rank with confidence. One of them has opposed spins and no net moment, and the values are for another.", "This is the lowest state found from eight collinear starts. The list's distances and energies, per Cr, are from rougher runs with fewer k-points, on the structure relaxed from parallel spins. With the full k-points, and relaxed only where that promised a gain, the best other state lies within 0.1 meV per Cr of it. The list leaves out further states, from +2.1 up.", "The electrons with a U may settle in several states, and this is the lowest that a search found in this cell."]}}